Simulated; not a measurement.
{"formula": "Ba2CdUO6", "space_group": "Fm-3m", "property": "point defect", "of": {"defect": "O vacancy"}, "method": {"name": "r²SCAN supercell at one k-point, searched from several starting structures in PBEsol, corrected for its size, and set against HSE06's band edges", "program": "VASP 6.6.1, with our DFT code for the band edges and the permittivity, and pydefect 0.10.1 for the correction", "known_error": "Seven anion vacancies' levels were 0.6 eV from measured ones on average; formation energies were 0.5 eV off for Schottky and Frenkel pairs, nearly all in halides, and a like calculation of neutral oxygen vacancies was 0.8 eV off."}, "notes": ["Charges from +2 to 0 were calculated, in a supercell of 60 atoms whose images lie 10.6 Å apart. There, at one mean-value k-point, away from Γ, VASP relaxed four defect structures with PBEsol, and then, with r²SCAN, the best at each charge that the defect held. A relaxation stops, often at its first step in the second functional, once it is predicted to gain under 4 meV more in the first or 8 meV in the second, and that gain is counted. One that runs out of steps may have up to 50 meV left. The size correction (after Kumagai and Oba) uses a static permittivity of 39.", "The band edges are HSE06's, by our DFT code, 3.7 eV apart. Aligned by the mean electrostatic potential, HSE06's valence-band top lies 0.74 eV below r²SCAN's, and its conduction-band bottom 0.89 eV above r²SCAN's, whose gap is 2.03 eV with the supercell's settings. These values leave out spin–orbit coupling, which narrows the ground state's gap by 0.33 eV. Unless it is said below, a deep level stays put while those edges move, so its depth changes by that edge's shift.", "The remaining notes are on the crystal's structure and ground state.", "A real form can lie above another if it is made at high pressure or temperature. DFT can also misrank two forms, as r²SCAN puts rutile above anatase, and hcp Co above bcc.", "Where empty 5f levels set the gap, that in r²SCAN can be far narrower than a hybrid functional's, and we haven't tested it against measurement.", "With spin–orbit coupling a gap in r²SCAN is usually too narrow, so it needn't be nearer the real one than the gap without."], "caution": "Some of these results are doubtful; see the notes after them.", "values": {"stable_charges": null, "transition_levels": null, "formation_energy_with_fermi_level_at_valence_band_top_eV": null, "formation_energy_with_fermi_level_in_mid_gap_eV": null}, "structure": {"cell": {"a": 8.651}, "sites": [["Ba", "8c", 0.25, 0.25, 0.25], ["Cd", "4a", 0, 0, 0], ["U", "4b", 0.5, 0.5, 0.5], ["O", "24e", 0.2606, 0, 0]], "relaxed_in": "r²SCAN", "starting_structure": "a calculated one from the Materials Project"}, "ground_state": {"method": "r²SCAN", "program": "our DFT code", "energy_above_hull_meV_per_atom": 20, "magnetic_order": "none"}, "notes_on_the_results": {"notes": ["The defect's levels aren't settled, since at a charge of +2 and 0 the whole cell rearranged. Started from the same rearrangement, the perfect supercell falls by 1.30 eV in PBEsol, so at the search's rough settings the crystal itself isn't stable.", "These further numbers aren't settled. States at a charge of +2 and 0 aren't counted, since the whole cell rearranged. If they are counted, then by r²SCAN's own states, at +2 and 0, (+2/0) lies 1.41 eV below the conduction-band bottom. A rearranged cell's energy may include the 1.30 eV that the perfect supercell gains too. The formation energy in mid-gap is then 0.55 eV, under the conditions of growth that favour the defect most.", "The remaining notes are on the crystal's structure and ground state.", "The crystal lies 20 meV per atom above another structure of this formula, one from OQMD in space group C2/m."]}, "run_times": {"this_property": ["Our DFT code, HSE06 single point with band energies (10 atoms, 4×4×4 k-mesh, bands at 2 k-points): 25 s on 16 vCPUs (AMD EPYC).", "Our DFT code, r²SCAN single point with band energies (10 atoms, 5×5×5 k-mesh, bands at 4 k-points): 6 s on 4 vCPUs (AMD EPYC).", "Our DFT code, r²SCAN DFPT Γ-point phonons, permittivity and Born charges with their ground state (10 atoms, 5×5×5 k-mesh, 6×6×6 k-mesh for the field's response in a reduced basis, 10×10×10 k-mesh for the sum of the electric susceptibility): 1.9 min on 16 vCPUs (AMD EPYC).", "pydefect, finite-size charge corrections, 2 runs: 2 to 3 s each on 4 vCPUs (AMD EPYC).", "Its runs, timed or not, include those on the perfect crystal, and any on an element, but not those behind its hull of competing phases."]}}